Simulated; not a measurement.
{"formula": "VCo", "space_group": "Pm-3m", "property": "optical response and colour of a metal", "method": {"name": "r²SCAN", "program": "dft", "known_error": "In our tests on 21 metals, its reflectance near 633 nm missed the measured one by 4 percentage points in the median, but by 19 to 28 in copper, TiN and AuAl₂, and in an earlier test by 38 in VN."}, "notes": ["The spectrum is that of independent particles, without local fields or spin–orbit coupling. The free electrons' damping isn't calculated, but taken as 0.1 eV. The transitions between bands are smeared by 0.1 eV, and their lifetimes, which would smooth peaks and dips, are left out.", "A reflectance is a flat surface's at normal incidence, and the colour is that of its mirror reflection in daylight. They and ε are means over polarisations. The film is free-standing and has that mean ε, and the sunlight is AM1.5G. The sphere is far smaller than the wavelength, and a value for a range is a mean over photon energy.", "These are the figures of the magnetic order that is given, and can change much with that order. The plasma energy and colour can be far off if the moments are false.", "The lowest plasmon is taken as the first energy at which ε₁ rises through zero with an ε₂ under 2, or under 5 if that zero is sharp. The strongest peak of energy loss can lie far higher. Over 8 eV ε₁ often grazes zero, so the plasmon can be many eV wide, and another zero could have counted. Its energy hasn't been tested against measurement.", "The remaining notes are on the crystal's structure and ground state.", "r²SCAN can give a metal moments that are too large, or that the real one lacks, and can choose the wrong order."], "caution": "The crystal's structure or ground state is in some doubt; see the notes after the results.", "values": {"unscreened_plasma_energy_of_free_electrons_eV": 3.53, "lowest_plasmon_eV": 16.33, "interband_onset_eV": null, "reflectance_percent": {"450 nm": 57, "550 nm": 56, "633 nm": 56, "650 nm": 56}, "permittivity_at_633_nm": {"ε1": 19, "ε2": 31}, "interband_ε2": {"0.5 eV": 56, "0.75 eV": 29, "1 eV": 22, "1.25 eV": 15, "1.5 eV": 17, "2 eV": 32, "3 eV": 35, "5 eV": 8.7}, "colour_CIELAB": {"L*": 80, "a*": 2, "b*": -1, "C*": 2}, "sunlight_absorbed_by_an_opaque_piece_percent": 45, "daylight_through_a_10_nm_film_percent": 13, "absorption_of_a_small_sphere_in_water_um2_per_um3": {"400 to 700 nm": 7.0, "700 to 1350 nm": 3.9}, "mean_interband_ε2_from_800_to_2500_nm": 24}, "structure": {"cell": {"a": 2.889}, "sites": [["V", "1a", 0, 0, 0], ["Co", "1b", 0.5, 0.5, 0.5]], "relaxed_in": "r²SCAN", "starting_structure": "a calculated one from the Open Quantum Materials Database"}, "ground_state": {"method": "r²SCAN", "program": "dft", "energy_above_hull_meV_per_atom": 0, "magnetic_order": "ferromagnetic"}, "notes_on_the_results": {"notes": ["The mean ε₁ first rises through zero at 0.91 eV, but with an ε₂ of 25 that is too damped to count as a plasmon. The lowest zero that is sharp, or has little loss, is the plasmon at 16.33 eV.", "Up to 8 eV, the mean ε₂ of the transitions between bands has a local peak of 35 at 2.9 eV. It is already over 1 at 0.3 eV, the lowest energy that is looked at, so no onset is given. A clear window, in which it stays under 1 just above the plasmon, is looked for only where the plasmon lies under 5 eV.", "Between 0.5 and 5 eV, a small sphere of it in water absorbs with its most prominent peak at 1.16 eV, where its cross-section for each volume is 5.1 μm² per μm³ and ε is 7.2 + 18i. By 5 eV that cross-section has risen further, to 46. The sphere's plasmon needs ε₁ near −3.5 and a small ε₂.", "The remaining notes are on the crystal's structure and ground state.", "The crystal's relaxation moved far from the starting structure.", "The crystal's relaxation began in space group P4/mmm with 2 atoms in the primitive cell, and ended within 0.03 Å of the higher symmetry of space group Pm-3m."]}, "run_times": {"this_property": ["r²SCAN single point with independent-particle optics (2 atoms, 8,192 k-points, 36 bands, k·p interpolation between the k-points, spin-polarised): 70 s on 4 vCPUs (Intel Xeon)."]}}